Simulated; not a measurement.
{"formula": "Ca3Rh2Zn9", "space_group": "Immm", "property": "optical response and colour of a metal", "method": {"name": "r²SCAN", "program": "dft", "known_error": "In our tests on 21 metals, its reflectance near 633 nm missed the measured one by 4 percentage points in the median, but by 19 to 28 in copper, TiN and AuAl₂, and in an earlier test by 38 in VN."}, "notes": ["The spectrum is that of independent particles, without local fields or spin–orbit coupling. The free electrons' damping isn't calculated, but taken as 0.1 eV. The transitions between bands are smeared by 0.1 eV, and their lifetimes, which would smooth peaks and dips, are left out.", "A reflectance is a flat surface's at normal incidence, and the colour is that of its mirror reflection in daylight. They and ε are means over polarisations. The film is free-standing and has that mean ε, and the sunlight is AM1.5G. The sphere is far smaller than the wavelength, and a value for a range is a mean over photon energy.", "The lowest plasmon is taken as the first energy at which ε₁ rises through zero with an ε₂ under 2, or under 5 if that zero is sharp. The strongest peak of energy loss can lie far higher. Over 8 eV ε₁ often grazes zero, so the plasmon can be many eV wide, and another zero could have counted. Its energy hasn't been tested against measurement."], "values": {"unscreened_plasma_energy_of_free_electrons_eV": 4.06, "least_unscreened_plasma_energy_over_polarisations_eV": 2.98, "polarisation_of_plasmon_and_onset": "along a", "lowest_plasmon_eV": 12.94, "interband_onset_eV": null, "reflectance_percent": {"450 nm": 56, "550 nm": 67, "633 nm": 69, "650 nm": 69}, "permittivity_at_633_nm": {"ε1": -12, "ε2": 16}, "interband_ε2": {"0.5 eV": 112, "0.75 eV": 66, "1 eV": 44, "1.25 eV": 26, "1.5 eV": 20, "2 eV": 15, "3 eV": 8.2, "5 eV": 4.4}, "plasmonic_quality_−ε1/ε2_at_633_nm": 0.76, "colour_CIELAB": {"L*": 85, "a*": -2, "b*": 9, "C*": 9}, "sunlight_absorbed_by_an_opaque_piece_percent": 30, "daylight_through_a_10_nm_film_percent": 31, "width_of_hyperbolic_range_eV": 0.0, "absorption_of_a_small_sphere_in_water_um2_per_um3": {"400 to 700 nm": 23, "700 to 1350 nm": 4.0}, "mean_interband_ε2_from_800_to_2500_nm": 48}, "structure": {"cell": {"a": 4.253, "b": 9.144, "c": 12.797}, "sites": [["Ca", "2a", 0, 0, 0], ["Ca", "4i", 0, 0, 0.3049], ["Rh", "4h", 0, 0.1827, 0.5], ["Zn", "2d", 0.5, 0, 0.5], ["Zn", "8l", 0, 0.2794, 0.1198], ["Zn", "8l", 0, 0.3552, 0.3381]], "relaxed_in": "r²SCAN", "starting_structure": "a calculated one from the Alexandria database"}, "ground_state": {"method": "r²SCAN", "program": "dft", "energy_above_hull_meV_per_atom": 25, "magnetic_order": "none"}, "notes_on_the_results": {"notes": ["The free electrons' plasma energy is 4.06 eV (5.3 along a, 3.0 along b and 3.6 along c). The plasmon is given for light polarised along a, where the crystal conducts best. That polarisation's ε₁ first rises through zero at 4.88 eV, but with an ε₂ of 4.1 that is too damped to count as a plasmon. With such a loss a zero counts only if its width is under a fifth of its energy, and this one's width is more than that energy. The lowest zero that is sharp, or has little loss, is the plasmon at 12.94 eV.", "For light polarised along a, the ε₂ of the transitions between bands is already over 1 at 0.3 eV, the lowest energy that is looked at, so no onset is given. A clear window, in which it stays under 1 just above the plasmon, is looked for only where the plasmon lies under 5 eV.", "At 633 nm, depending on the polarisation, it reflects 75% along a, 65% along b and 67% along c, a contrast of 10 points.", "Between 0.5 and 5 eV, a small sphere of it in water absorbs with its most prominent peak at 4.36 eV, where its cross-section for each volume is 98 μm² per μm³ and ε is −1.6 + 3.3i for the polarisation that absorbs most. The sphere's plasmon needs ε₁ near −3.5 and a small ε₂.", "From 4.89 eV to 5.05 eV, ε₁ is negative for one polarisation and positive for another, and that is the widest of several such stretches. But to count as hyperbolic it has to be larger in size than ε₂ in both, and no such range is 0.05 eV wide. Within that stretch it comes nearest at 4.96 eV, where ε is 0.06 + 4.4i along a, −0.99 + 4.2i along b and −0.31 + 4.4i along c."]}, "run_times": {"this_property": ["r²SCAN single point with independent-particle optics (14 atoms, 288 k-points, 144-point k-mesh for the optics, 188 bands, k·p interpolation between the k-points): 3.4 min on 4 vCPUs (AMD EPYC)."]}}